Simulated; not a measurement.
{"formula": "Bi2FeO(SeO3)2Cl3", "space_group": "P2_1/m", "property": "Bader charges", "method": {"name": "r²SCAN+U+rVV10 (U = 2.5 eV on Fe), with Bader's analysis of the density", "program": "our DFT code", "known_error": "In our tests on over 100 crystals, our DFT code's and VASP's mean charges of an element differed by 0.01 e in the median, and by about 0.3 e at most, in perchlorates, where our DFT code's match a calculation with all the electrons."}, "notes": ["Sites are numbered by element in the order of the structure's list, and are given only where an element's atoms differ by 0.05 e or more.", "A Bader charge is not an oxidation state: in a salt it's usually smaller, and in an alloy it also counts how the atoms share the space.", "Our own script averages the atoms' charges, and gives any maximum of the density on a bond between two like atoms of a non-metal or metalloid to those atoms.", "The values leave out spin–orbit coupling.", "The remaining notes are on the crystal's structure and ground state.", "In our tests on oxides, the gap in r²SCAN with a U missed measured ones by 0.5 eV on average, and was about as often too wide as too narrow.", "r²SCAN+U+rVV10 can choose the wrong magnetic order, or give one to a crystal that really has none."], "structure": {"cell": {"a": 8.518, "b": 7.123, "c": 8.599, "beta": 107.11}, "sites": [["Bi", "2e", 0.2176, 0.25, 0.7717], ["Bi", "2e", 0.3083, 0.25, 0.2605], ["Fe", "2a", 0, 0, 0], ["Se", "2e", 0.7584, 0.25, 0.6781], ["Se", "2e", 0.8935, 0.25, 0.2889], ["Cl", "2e", 0.48, 0.25, 0.0275], ["Cl", "4f", 0.3824, 0.0142, 0.6182], ["O", "2e", 0.099, 0.25, 0.3759], ["O", "2e", 0.1059, 0.25, 0.0187], ["O", "2e", 0.934, 0.25, 0.6288], ["O", "4f", 0.1294, 0.5616, 0.8436], ["O", "4f", 0.2068, 0.562, 0.185]], "relaxed_in": "r²SCAN+U+rVV10 (U = 2.5 eV on Fe)", "starting_structure": "a measured one from the Crystallography Open Database"}, "values": {"mean_charges_e": {"Bi": 1.97, "Fe": 1.96, "Se": 2.11, "Cl": -0.64, "O": -1.17}, "charges_of_unlike_sites_e": {"Cl1": -0.59, "Cl2": -0.67, "O1": -1.14, "O2": -1.25, "O3": -1.15, "O4": -1.16, "O5": -1.17}, "mean_basin_volumes_Å3": {"Bi": 18.4, "Fe": 7.6, "Se": 13.8, "Cl": 27.1, "O": 13.7}}, "ground_state": {"method": "r²SCAN+U+rVV10", "program": "our DFT code", "energy_above_hull_meV_per_atom": 0, "magnetic_order": "antiferromagnetic"}, "run_times": {"this_property": ["Our DFT code, r²SCAN+U+rVV10 single point with Bader charges (30 atoms, 90 k-points, spin-polarised): 2.1 min on 16 vCPUs (AMD EPYC)."]}}